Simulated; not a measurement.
{"formula": "Y2Se3", "space_group": "Fddd", "property": "surface energy and band edges", "of": {"face": "(0 0 1)", "termination": "YSe2, with Y2Se2 at 2.01 Å beneath it as cut"}, "method": {"name": "r²SCAN+rVV10 on a slab, with HSE06 for the band edges that are marked so", "program": "dft", "known_error": "In our tests on ten faces, ionisation energies were on average 0.4 eV off in HSE06 and 0.8 in r²SCAN, and up to 1.1 and 1.7 too low (MgO), and seven faces' affinities 0.3 and 0.4 eV off on average, and up to 0.9 and 1.2; the surface energy is untested."}, "notes": ["The cut breaks 8.5 Y–Se (2.86 Å) bonds per nm², for the two new faces together.", "The slab is bare and stoichiometric. A learned potential (PET-OMat) chose its cut and starting positions, from which r²SCAN+rVV10 relaxed it, with its middle held. A reconstruction may have been missed.", "The remaining notes are on the crystal's structure and ground state.", "The gap in r²SCAN+rVV10 is typically 20 to 30% too narrow, by our tests."], "structure": {"origin_choice": 2, "cell": {"a": 8.176, "b": 11.46, "c": 24.404}, "sites": [["Y", "16g", 0.125, 0.125, 0.0409], ["Y", "16g", 0.125, 0.125, 0.3779], ["Se", "16e", 0.368, 0.125, 0.125], ["Se", "32h", 0.1178, 0.3729, 0.2063]], "relaxed_in": "r²SCAN+rVV10", "starting_structure": "a calculated one from the Materials Project", "slab": {"atoms": 40, "thickness_A": 24.4, "surface_cell": {"a": 7.04, "b": 7.04, "gamma": 109.0}}}, "values": {"surface_energy_J_per_m2": 0.66, "ionisation_energy_eV": 5.32, "electron_affinity_eV": 3.68, "ionisation_energy_hse06_eV": 5.56, "electron_affinity_hse06_eV": 3.48, "gap_at_face_eV": 1.64, "tensile_surface_stress_averaged_over_directions_N_per_m": 0.0, "outer_atoms_move_out_from_slab_middle_A": {"Se": 0.06, "Y": -0.23}}, "ground_state": {"method": "r²SCAN+rVV10", "program": "dft", "energy_above_hull_meV_per_atom": 0, "magnetic_order": "none"}, "run_times": {"this_property": ["The learned potential PET-OMat, first guess at the structure, which DFT may not use (20 atoms): 13 s on 4 vCPUs (Intel Xeon).", "The learned potential PET-OMat, screening and relaxations of candidate slabs, 3 runs (at most 128 atoms): from 44 s (1 face) to 7.1 min (15 faces) on 16 vCPUs, summing to 8.7 min.", "r²SCAN+rVV10 relaxation in a fixed cell (40 atoms, 4 k-points, cell with vacuum, 4 steps): 2.8 min on 4 vCPUs (Intel Xeon Platinum 8488C).", "r²SCAN+rVV10 relaxation in a fixed cell (80 atoms, 2 k-points, cell with vacuum, 4 steps): 48 s on 16 vCPUs (AMD EPYC).", "r²SCAN+rVV10 single point, 4 runs: from 36 s (20 atoms, 36 k-points) to 98 s (40 atoms, 6 k-points, cell with vacuum) on 4 vCPUs, summing to 3.9 min.", "r²SCAN+rVV10 single point (80 atoms, 4 k-points, cell with vacuum): 61 s on 16 vCPUs (AMD EPYC).", "r²SCAN+rVV10 relaxation in a fixed cell, 4 runs (cell with vacuum): from 8 s (20 atoms, 9 k-points, 4 steps) to 69 s (120 atoms, 2 k-points, 4 steps) on 16 vCPUs, summing to 2.6 min.", "r²SCAN+rVV10 single point, 4 runs (cell with vacuum): from 13 s (80 atoms, 2 k-points) to 72 s (120 atoms, 4 k-points) on 16 vCPUs, summing to 2.3 min.", "r²SCAN+rVV10 single point, 3 runs (cell with vacuum): from 19 s (20 atoms, 4 k-points) to 29 s (40 atoms, 2 k-points) on 4 vCPUs (Intel Xeon), summing to 72 s.", "r²SCAN+rVV10 single point with band energies, 3 runs (cell with vacuum): from 22 s (40 atoms, 9 k-points, bands at 20 k-points) to 2.0 min (120 atoms, 4 k-points, bands at 12 k-points) on 16 vCPUs (AMD EPYC), summing to 3.1 min.", "r²SCAN+rVV10 single point with band energies, 2 runs (20 atoms, bands at 1 k-point): 12 s (15 k-points) and 20 s (25 k-points) on 4 vCPUs (Intel Xeon).", "HSE06 single point with band energies (20 atoms, 25 k-points, bands at 1 k-point): 35 s on 32 vCPUs (AMD EPYC).", "HSE06 single point, 3 runs (cell with vacuum): from 10 s (20 atoms, 4 k-points) to 6.3 min (80 atoms, 2 k-points) on 16 vCPUs, summing to 7.8 min.", "Together these used 7.9 vCPU-hours.", "These runs were for 3 cuts of its faces together."]}}